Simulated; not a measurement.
{"series": "Wet etching by HF, with 3 further water molecules: Si(OH)–OSi(OH)₃, with OH or OSi(OH)₃ on the centre", "what_changes": "the number of OSi(OH)₃ groups on the centre", "about": "These values are gathered from the members' own records, and the series may have further members that aren't given here. A pair of members is compared in the methods that have both. The methods disagree on it if two put it in opposite orders, each by more than any stated margin, and it's otherwise too close to tell if one is within that margin. Signs are counted likewise. A percentage is null where the mean size is within the margin. Agreement between methods doesn't show that they're right.", "quantities": [{"quantity": "the free-energy barrier at 25 °C, in kJ/mol, as the largest rise from the separate reactants, their complex or an intermediate", "methods_and_checks": ["Each cluster is a free molecule, whose name gives the bond that breaks after a dash, or as atoms 1 and 2 of its SMILES, and one step's rate isn't a film's etch rate. The functionals' values are def2-TZVPD single points by PySCF 2.15.1, in SMD water unless another continuum is named, on B3LYP-D4's structures, which a learned potential proposed, and with B3LYP-D4's vibrations. Any CCSD(T) is Psi4 1.11's DLPNO, with MP2's correction to the basis limit and ωB97M-V's solvation. The separate reactants are the cluster alone, and the etchant with its waters, each at 1 mol/L but for water, which is pure. Every method's barrier is along the path whose top is the lowest found by ωB97M-V, though it may start from a minimum beside that path, and every method's highest free energy is on that same path, which needn't be the lowest by the other methods. These calculations missed their check against measurements. ωB97M-V's barriers are 13 kJ/mol (17%) off on average for molecules in water, and order 49 of 53 clearly different pairs rightly, but its differences are about as far off as the measured ones are large. Against films' etch rates it's 27 kJ/mol (30%) off for Si, Ge and their compounds, and 44 (54%) too low for metals' oxides. It orders only 24 of 35 clear pairs of films rightly, and wrongly makes nitride faster than silica in dilute HF, and Ge slower than Si in H₂O₂."], "members": [{"member": "Si(OH)₃–OSi(OH)₃", "note": "Associative.", "ωB97M-V": 58.3, "PBE0-D3(BJ)": 54.5, "r²SCAN-D4": 47.8, "LC-ωPBE-D3(BJ)": 59.5, "CCSD(T)": 71.1, "ωB97M-V in C-PCM": 62.7}, {"member": "Si(OSi(OH)₃)(OH)₂–OSi(OH)₃", "note": "Associative.", "ωB97M-V": 49.5, "PBE0-D3(BJ)": 53.5, "r²SCAN-D4": 45.7, "LC-ωPBE-D3(BJ)": 53.9, "ωB97M-V in C-PCM": 57.5}, {"member": "Si(OSi(OH)₃)₂(OH)–OSi(OH)₃", "note": "Associative.", "ωB97M-V": 61.1, "PBE0-D3(BJ)": 60.9, "r²SCAN-D4": 53.1, "LC-ωPBE-D3(BJ)": 63.6, "ωB97M-V in C-PCM": 67.3}], "agreement": {"margin": 4.0, "all methods": {"on_each_member's_sign": {"agree": 3, "disagree": 0}, "on_each_pair's_order": {"agree": 1, "disagree": 0, "too_close_to_tell": 2}}, "PBE0-D3(BJ) against ωB97M-V": {"on_each_member's_sign": {"agree": 3, "disagree": 0}, "on_each_pair's_order": {"agree": 1, "disagree": 0, "too_close_to_tell": 2}, "mean_difference": 0.0, "mean_absolute_difference_as_percent_of_the_mean_size": 4.7, "mean_absolute_difference_in_changes_between_members_as_percent_of_their_mean_size": 67.2}, "r²SCAN-D4 against ωB97M-V": {"on_each_member's_sign": {"agree": 3, "disagree": 0}, "on_each_pair's_order": {"agree": 1, "disagree": 0, "too_close_to_tell": 2}, "mean_difference": -7.43, "mean_absolute_difference_as_percent_of_the_mean_size": 13.2, "mean_absolute_difference_in_changes_between_members_as_percent_of_their_mean_size": 57.8}, "LC-ωPBE-D3(BJ) against ωB97M-V": {"on_each_member's_sign": {"agree": 3, "disagree": 0}, "on_each_pair's_order": {"agree": 2, "disagree": 0, "too_close_to_tell": 1}, "mean_difference": 2.7, "mean_absolute_difference_as_percent_of_the_mean_size": 4.8, "mean_absolute_difference_in_changes_between_members_as_percent_of_their_mean_size": 27.6}, "ωB97M-V in C-PCM against ωB97M-V": {"on_each_member's_sign": {"agree": 3, "disagree": 0}, "on_each_pair's_order": {"agree": 2, "disagree": 0, "too_close_to_tell": 1}, "mean_difference": 6.2, "mean_absolute_difference_as_percent_of_the_mean_size": 11.0, "mean_absolute_difference_in_changes_between_members_as_percent_of_their_mean_size": 31.0}}}, {"quantity": "the path's highest free energy above the separate reactants at 25 °C, in kJ/mol", "methods_and_checks": ["Each cluster is a free molecule, whose name gives the bond that breaks after a dash, or as atoms 1 and 2 of its SMILES, and one step's rate isn't a film's etch rate. The functionals' values are def2-TZVPD single points by PySCF 2.15.1, in SMD water unless another continuum is named, on B3LYP-D4's structures, which a learned potential proposed, and with B3LYP-D4's vibrations. Any CCSD(T) is Psi4 1.11's DLPNO, with MP2's correction to the basis limit and ωB97M-V's solvation. The separate reactants are the cluster alone, and the etchant with its waters, each at 1 mol/L but for water, which is pure. Every method's barrier is along the path whose top is the lowest found by ωB97M-V, though it may start from a minimum beside that path, and every method's highest free energy is on that same path, which needn't be the lowest by the other methods. These calculations missed their check against measurements. ωB97M-V's barriers are 13 kJ/mol (17%) off on average for molecules in water, and order 49 of 53 clearly different pairs rightly, but its differences are about as far off as the measured ones are large. Against films' etch rates it's 27 kJ/mol (30%) off for Si, Ge and their compounds, and 44 (54%) too low for metals' oxides. It orders only 24 of 35 clear pairs of films rightly, and wrongly makes nitride faster than silica in dilute HF, and Ge slower than Si in H₂O₂."], "members": [{"member": "Si(OH)₃–OSi(OH)₃", "ωB97M-V": 58.3, "PBE0-D3(BJ)": 54.5, "r²SCAN-D4": 47.8, "LC-ωPBE-D3(BJ)": 59.5, "CCSD(T)": 71.1, "ωB97M-V in C-PCM": 62.7}, {"member": "Si(OSi(OH)₃)(OH)₂–OSi(OH)₃", "ωB97M-V": 49.5, "PBE0-D3(BJ)": 51.1, "r²SCAN-D4": 41.9, "LC-ωPBE-D3(BJ)": 53.9, "ωB97M-V in C-PCM": 57.5}, {"member": "Si(OSi(OH)₃)₂(OH)–OSi(OH)₃", "ωB97M-V": 61.1, "PBE0-D3(BJ)": 60.9, "r²SCAN-D4": 53.1, "LC-ωPBE-D3(BJ)": 63.6, "ωB97M-V in C-PCM": 67.3}], "agreement": {"margin": 4.0, "all methods": {"on_each_member's_sign": {"agree": 3, "disagree": 0}, "on_each_pair's_order": {"agree": 1, "disagree": 0, "too_close_to_tell": 2}}, "PBE0-D3(BJ) against ωB97M-V": {"on_each_member's_sign": {"agree": 3, "disagree": 0}, "on_each_pair's_order": {"agree": 1, "disagree": 0, "too_close_to_tell": 2}, "mean_difference": -0.8, "mean_absolute_difference_as_percent_of_the_mean_size": 3.3, "mean_absolute_difference_in_changes_between_members_as_percent_of_their_mean_size": 46.6}, "r²SCAN-D4 against ωB97M-V": {"on_each_member's_sign": {"agree": 3, "disagree": 0}, "on_each_pair's_order": {"agree": 2, "disagree": 0, "too_close_to_tell": 1}, "mean_difference": -8.7, "mean_absolute_difference_as_percent_of_the_mean_size": 15.5, "mean_absolute_difference_in_changes_between_members_as_percent_of_their_mean_size": 25.0}, "LC-ωPBE-D3(BJ) against ωB97M-V": {"on_each_member's_sign": {"agree": 3, "disagree": 0}, "on_each_pair's_order": {"agree": 2, "disagree": 0, "too_close_to_tell": 1}, "mean_difference": 2.7, "mean_absolute_difference_as_percent_of_the_mean_size": 4.8, "mean_absolute_difference_in_changes_between_members_as_percent_of_their_mean_size": 27.6}, "ωB97M-V in C-PCM against ωB97M-V": {"on_each_member's_sign": {"agree": 3, "disagree": 0}, "on_each_pair's_order": {"agree": 2, "disagree": 0, "too_close_to_tell": 1}, "mean_difference": 6.2, "mean_absolute_difference_as_percent_of_the_mean_size": 11.0, "mean_absolute_difference_in_changes_between_members_as_percent_of_their_mean_size": 31.0}}}, {"quantity": "the free energy of the whole reaction with the neutral reagent, between separate molecules with no explicit water at 25 °C, in kJ/mol", "methods_and_checks": ["Each cluster is a free molecule, whose name gives the bond that breaks after a dash, or as atoms 1 and 2 of its SMILES, and one step's rate isn't a film's etch rate. The functionals' values are def2-TZVPD single points by PySCF 2.15.1, in SMD water unless another continuum is named, on B3LYP-D4's structures, which a learned potential proposed, and with B3LYP-D4's vibrations. Any CCSD(T) is Psi4 1.11's DLPNO, with MP2's correction to the basis limit and ωB97M-V's solvation. The separate reactants are the cluster alone, and the etchant with its waters, each at 1 mol/L but for water, which is pure.", "Against eight measured equilibria, ωB97M-V's net reactions are 28 kJ/mol (109%) too favourable for the four in which HF replaces a borate's OH, and 6 (47%) off on average for the rest.", "Against the NBS tables (Wagman et al., J. Phys. Chem. Ref. Data 11, Suppl. 2, 1982), ωB97M-V in SMD hydrates a lone HF 14 kJ/mol (43%) too weakly, and a water 4 kJ/mol (16%) too strongly, which by itself makes the side with HF too high."], "members": [{"member": "Si(OH)₃–OSi(OH)₃", "ωB97M-V": -34.1, "PBE0-D3(BJ)": -32.7, "r²SCAN-D4": -37.0, "LC-ωPBE-D3(BJ)": -31.2, "CCSD(T)": -33.4, "ωB97M-V in C-PCM": -30.8}, {"member": "Si(OSi(OH)₃)(OH)₂–OSi(OH)₃", "ωB97M-V": -29.6, "PBE0-D3(BJ)": -25.5, "r²SCAN-D4": -30.4, "LC-ωPBE-D3(BJ)": -26.1, "CCSD(T)": -30.9, "ωB97M-V in C-PCM": -24.8}, {"member": "Si(OSi(OH)₃)₂(OH)–OSi(OH)₃", "ωB97M-V": -20.0, "PBE0-D3(BJ)": -14.0, "r²SCAN-D4": -20.0, "LC-ωPBE-D3(BJ)": -15.1, "CCSD(T)": -19.2, "ωB97M-V in C-PCM": -14.5}], "agreement": {"margin": 4.0, "all methods": {"on_each_member's_sign": {"agree": 3, "disagree": 0}, "on_each_pair's_order": {"agree": 2, "disagree": 0, "too_close_to_tell": 1}}, "PBE0-D3(BJ) against ωB97M-V": {"on_each_member's_sign": {"agree": 3, "disagree": 0}, "on_each_pair's_order": {"agree": 3, "disagree": 0}, "mean_difference": 3.83, "mean_absolute_difference_as_percent_of_the_mean_size": 13.7, "mean_absolute_difference_in_changes_between_members_as_percent_of_their_mean_size": 32.6}, "r²SCAN-D4 against ωB97M-V": {"on_each_member's_sign": {"agree": 3, "disagree": 0}, "on_each_pair's_order": {"agree": 3, "disagree": 0}, "mean_difference": -1.23, "mean_absolute_difference_as_percent_of_the_mean_size": 4.4, "mean_absolute_difference_in_changes_between_members_as_percent_of_their_mean_size": 20.6}, "LC-ωPBE-D3(BJ) against ωB97M-V": {"on_each_member's_sign": {"agree": 3, "disagree": 0}, "on_each_pair's_order": {"agree": 3, "disagree": 0}, "mean_difference": 3.77, "mean_absolute_difference_as_percent_of_the_mean_size": 13.5, "mean_absolute_difference_in_changes_between_members_as_percent_of_their_mean_size": 14.2}, "CCSD(T) against ωB97M-V": {"on_each_member's_sign": {"agree": 3, "disagree": 0}, "on_each_pair's_order": {"agree": 2, "disagree": 0, "too_close_to_tell": 1}, "mean_difference": 0.0667, "mean_absolute_difference_as_percent_of_the_mean_size": 3.3, "mean_absolute_difference_in_changes_between_members_as_percent_of_their_mean_size": 14.9}, "ωB97M-V in C-PCM against ωB97M-V": {"on_each_member's_sign": {"agree": 3, "disagree": 0}, "on_each_pair's_order": {"agree": 3, "disagree": 0}, "mean_difference": 4.53, "mean_absolute_difference_as_percent_of_the_mean_size": 16.2, "mean_absolute_difference_in_changes_between_members_as_percent_of_their_mean_size": 15.6}}}]}